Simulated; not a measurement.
{"formula": "NaCu6InO8", "space_group": "Pm-3", "property": "magnetic ground state among collinear orders", "method": {"name": "r²SCAN+U (U = 3 eV on Cu)", "program": "dft", "known_error": "It can choose the wrong order, or give one to a crystal that really has none, and on three antiferromagnets of divalent Cu in our tests, r²SCAN with a U made the strongest coupling 1.3 to 1.9 times the measured one. Its competing phases and elements may have used any of our builds. Put on one zero, their energies agreed within 0.13 meV per atom in nine of ten, but about one magnetic run in fifty ended in another state."}, "notes": ["The moments are spins alone, and a site's is that within a sphere whose radius is about 0.4 of its atom's shortest bond.", "In our tests on ten oxides and oxychlorides of divalent Cu, the gap in r²SCAN with a U missed measured ones by 0.4 eV on average, and was from 1.0 too narrow to 0.4 too wide."], "caution": "Some of these results are doubtful; see the notes after them.", "structure": {"cell": {"a": 5.51}, "sites": [["Na", "1a", 0, 0, 0], ["Cu", "6f", 0.2455, 0, 0.5], ["In", "1b", 0.5, 0.5, 0.5], ["O", "8i", 0.2583, 0.2583, 0.2583]], "relaxed_in": "r²SCAN+U (U = 3 eV on Cu)", "starting_structure": "a calculated one, made by putting other elements into a structure from the Materials Project or the Crystallography Open Database and relaxing it with the learned potential PET-OMat"}, "values": {"magnetic_order": "antiferromagnetic", "kind_of_order_is_decided_in_this_method": true, "net_moment_μB_per_formula_unit": 0.0, "site_moments_μB": {"Cu": [0.6, -0.6], "O": [0.07, -0.07]}, "list_of_orders": [{"order": "spins opposed in 2/3 of the Cu–Cu pairs at 2.70 Å and 2/3 at 2.82 Å", "energy_meV_per_magnetic_atom": -66}, {"order": "the ground state's order (spins opposed in 1/3 of the Cu–Cu pairs at 2.70 Å and 1/3 at 2.82 Å)", "energy_meV_per_magnetic_atom": -65}, {"order": "spins opposed in all of the Cu–Cu pairs at 2.70 Å and none at 2.82 Å", "energy_meV_per_magnetic_atom": -63}, {"order": "spins opposed in none of the Cu–Cu pairs at 2.70 Å and all at 2.82 Å", "energy_meV_per_magnetic_atom": -61}, {"order": "parallel spins", "energy_meV_per_magnetic_atom": 0}]}, "ground_state": {"method": "r²SCAN+U", "program": "dft", "energy_above_hull_meV_per_atom": 64}, "notes_on_the_results": {"notes": ["By their coarse meshes of k-points, the list's energies can be several meV off.", "Spins are opposed in 1/3 of the Cu–Cu pairs at 2.71 Å and in 1/3 at 2.81 Å.", "This is the lowest state found from 14 collinear starts. The list's distances and energies, per Cu, are from rougher runs with fewer k-points, on the structure relaxed from parallel spins. With the two compared states relaxed and with the full k-points, this state lies 68 meV per Cu below parallel spins. The order that is lowest in the list ends 1.1 meV per Cu above this one. The list leaves out further states, from −57 up. In the list, the state at 0 is a metal.", "In its magnetic order, a distortion strains the crystal by up to 0.2% and shifts atoms by up to 0.05 Å, which is averaged out in the structure that is given.", "The electrons with a U may settle in several states, and this is the lowest that a search found in this cell."]}}